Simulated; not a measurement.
{"formula": "IrSe2F", "space_group": "P3m1", "property": "refractive index and optical absorption", "method": {"name": "r²SCAN with spin–orbit coupling, by independent particles, with the shift that would give HSE06's gap without the coupling, and without excitons, local fields or phonons", "program": "dft", "known_error": "In our tests it missed 15 measured gaps of compounds of Tl, Pb or Bi by 0.4 eV on average, mostly too low, and eight refractive indices were 4% too high."}, "notes": ["Each transition is smeared by 0.1 eV, which limits how well an onset is placed.", "Local fields would lower the index and the absorption most for light polarised perpendicular to its layers. In our tests on four layered semiconductors, that index less the one within the layers was 0.2 to 0.6 too high, so a large birefringence may be half the real one, and a small one many times too small or of the wrong sign.", "The onsets share the error of HSE06's gap. We have no test on such crystals, and in our tests on nine compounds of Pd, Pt or Ir without moments, none an oxide, fluoride or chloride, HSE06 missed the measured gap by 0.3 eV on average, either way.", "The remaining notes are on the crystal's structure and ground state.", "In our tests on compounds of Rh, Ir, Pd, Pt or Au with oxygen or a halogen, the gap in r²SCAN+rVV10 was typically 30 to 50% narrower than HSE06's, which may itself be too wide.", "With spin–orbit coupling a gap in r²SCAN+rVV10 is usually too narrow, so it needn't be nearer the real one than the gap without."], "values": {"refractive_index_at_long_wavelengths": 3.02, "electronic_permittivity": 9.1, "refractive_index_at_589_nm": 3.67, "refractive_index_at_589_nm_by_polarisation": {"across c": 4.0, "along c": 2.9}, "birefringence_at_long_wavelengths": 0.672, "birefringence_at_589_nm": 1.095, "abbe_number": null, "onset_of_direct_absorption_at_1_per_μm_eV": 2.22, "onset_above_band_gap_eV": 0.55, "onset_of_direct_absorption_at_10_per_μm_eV": 2.37, "direct_absorption_at_589_nm_per_μm": 0, "efficiency_of_an_ideal_solar_cell_0.5_μm_thick_by_direct_absorption_percent": 12.6}, "structure": {"cell": {"a": 3.787, "c": 6.425}, "sites": [["Ir", "1a", 0, 0, 0], ["Se", "1b", "1/3", "2/3", 0.1526], ["Se", "1c", "2/3", "1/3", 0.791], ["F", "1b", "1/3", "2/3", 0.4328]], "relaxed_in": "r²SCAN+rVV10", "starting_structure": "a calculated one from the Alexandria database"}, "ground_state": {"method": "r²SCAN+rVV10", "program": "dft", "energy_above_hull_meV_per_atom": 139, "magnetic_order": "none"}, "notes_on_the_results": {"notes": ["Every transition is moved up by 0.45 eV, which without the coupling would make the least direct gap 2.45 eV, as in HSE06. The coupling narrows r²SCAN's least direct gap by 0.23 eV, to 1.77 eV, which the shift makes 2.22 eV. It narrows r²SCAN's band gap by 0.27 eV, and the same change turns the 1.93 eV in HSE06 into 1.67 eV.", "The polarisations' onsets lie close together: their spread, from where one reaches 1 per μm to where all do, is 0.03 eV.", "Up to 9 eV, the mean ε₂, smoothed by 0.1 eV, has peaks of 11 at 3.1 eV, 13 at 4.2 eV and 6.0 at 7.1 eV.", "The mean index rises by 0.6168 from 656 to 486 nm, for an Abbe number of 4.3, which doesn't count, since the crystal absorbs at or near those wavelengths.", "Sunlight (AM1.5G) offers 23.4 mA/cm² above the band gap of 1.67 eV, of which a film 500 nm thick on a mirror, with no reflection at its front, absorbs 10.1 by direct transitions. With only the radiative loss of a perfect absorber with that gap, a film's efficiency would be 12.6%. With so indirect a gap a real film also absorbs with a phonon's help, as silicon does, and could be far more efficient.", "Without the coupling, by the same functional and shift, absorption would reach 1 per μm at 2.45 eV, which is 0.52 eV above its band gap of 1.93 eV; the index at 589 nm would be 3.59; a film's efficiency would be 10.2%."]}, "run_times": {"this_property": ["r²SCAN single point, 2 runs (4 atoms): 5 s (144 k-points) and 9 s (576 k-points) on 4 vCPUs (AMD EPYC).", "r²SCAN single point with band energies, 4 runs (4 atoms, 144 k-points): from 6 s (bands at 21 k-points) to 12 s (bands at 127 k-points) on 4 vCPUs (AMD EPYC), summing to 33 s.", "HSE06 single point with band energies (4 atoms, 240 k-points, bands at 6 k-points): 24 s on 16 vCPUs (AMD EPYC).", "r²SCAN+SOC single point with band energies (4 atoms, 144 k-points, with a search for the band edges over many further k-points): 14 s on 4 vCPUs (AMD EPYC).", "r²SCAN+SOC single point with independent-particle optics (4 atoms, 288 k-points, 36,000-point k-mesh for the optics, 100 bands): 6.9 min on 16 vCPUs (AMD EPYC).", "r²SCAN single point with independent-particle optics (4 atoms, 288 k-points, 36,000-point k-mesh for the optics, 50 bands): 67 s on 16 vCPUs (AMD EPYC).", "r²SCAN single point with independent-particle optics (4 atoms, 243 k-points, 50 bands, k·p interpolation between the k-points): 23 s on 4 vCPUs (AMD EPYC).", "Together these used 2.3 vCPU-hours."]}}